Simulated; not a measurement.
{"material": "amorphous Tm₀.₈Ta₀.₂O₁.₇ on 4H-SiC", "family": "amorphous insulators on GaN and silicon carbide", "design": {"channel": "4H-SiC", "host": "Tm", "guest": "Ta", "share": 0.2, "nitrogen": 0}, "what": "one periodic stack of amorphous Tm₀.₈Ta₀.₂O₁.₇ and 4H-SiC(0001), with two interfaces", "formula": "Ta7Tm27C120H24O70Si120", "method": "Quenched from the melt with the learned potential PET-MAD, and partly relaxed in r²SCAN (our DFT code) with the channel's inner planes held. The barriers use this stack's line-up, HSE06 edges for the channel, and dielectric-dependent PBE0 edges for the vibrating glass. The channel is two mirrored halves, whose backs are capped with hydrogen and face each other across a gap.", "check_against_measurements": {"summary": "Barriers for holes were compared with 18 photoemission values from three groups, mostly of simple oxides on GaN. A change of insulator within one group's values was 0.63 eV off, against 1.03 eV for predicting no change, but among the metal oxides alone it was hardly better than predicting no change. Barriers for electrons failed the same check (1.6 eV off, no better than no change), and oxynitrides, the interface's own dipole and the other properties are unchecked.", "properties": {"barrier for holes": {"bar": "missed, with an error in a change of 0.63 eV, where 0.5 was allowed and predicting no change gives 1.03", "least_change_taken_as_resolved": "0.65 eV"}}, "failed": {"barrier for electrons": "an error in a change of 1.63 eV, against a bar of 0.50 and 1.60 for predicting no change"}}, "known_limit": "Against 12 measured cases on GaN and SiC, ten of this method's conduction edges were within about 0.8 eV, as often high as low. MgO's was about 3 eV too low, and that of an oxide of Al and Ti 1.5 eV too high. So a change in the barrier for electrons between insulators was no better than predicting none. Where our DFT code holds a lanthanide's 4f shell in the core, it uses pslibrary's PAW files with an added f projector. That projector was set by agreement with VASP, so a repeat in VASP isn't wholly independent.", "caveats": ["The learned potential treated Tm as Lu. DFT has Tm with its 4f shell in the core, so the edges leave out any 4f levels.", "By our own rule, a cell is partly crystallised if its cations' strongest Bragg peak is over half a perfect crystal's. Glassy ones have 0.15 to 0.4 of it, and some lie between.", "The hybrid's gaps of these glasses can miss those of real films by about 2 eV either way. Silica's is 9.9 eV against a measured 8.9 (Afanas'ev and Stesmans, 2000), and MgO's barriers on GaN are 2.3 eV for holes and 0.1 for electrons, against a measured 1.2 and 2.8 (Supardan and colleagues, 2019)."], "quench_ps": 13.8, "partly_crystallised": false, "strongest_bragg_peak_of_the_cations": 0.371, "barriers_ev": {"electrons": 1.113, "holes": 1.597}, "r2scan_gap_at_one_k_point_ev": 1.394, "largest_force_left_ev_angstrom": 0.101, "structure_from_learned_potential": {"lattice_angstrom": [[9.228, 5.328, 0.0], [-9.228, 5.328, 0.0], [0.0, 0.0, 44.685]], "sites_fractional": [["Si", 0.0017, 0.5056, 0.6135], ["Si", 0.1684, 0.8343, 0.6128], ["Si", 0.9974, 0.0003, 0.6141], ["Si", 0.1657, 0.3319, 0.6048], ["Si", 0.331, 0.6635, 0.6139], ["Si", 0.336, 0.1659, 0.6129], ["Si", 0.4988, 0.4954, 0.6153], ["Si", 0.6664, 0.8321, 0.6147], ["Si", 0.4992, 0.9984, 0.6142], ["Si", 0.6634, 0.3297, 0.6141], ["Si", 0.8355, 0.6678, 0.6147], ["Si", 0.8319, 0.1677, 0.6142], ["C", 0.1682, 0.6675, 0.5989], ["C", 0.3335, 0.9999, 0.5991], ["C", 0.1672, 0.1654, 0.5992], ["C", 0.3348, 0.4992, 0.5996], ["C", 0.4981, 0.8296, 0.6001], ["C", 0.4997, 0.3331, 0.5994], ["C", 0.6649, 0.6637, 0.6007], ["C", 0.8318, 0.0004, 0.5997], ["C", 0.6658, 0.166, 0.5992], ["C", 0.8319, 0.4985, 0.6001], ["C", 0.0008, 0.8344, 0.5996], ["C", 0.9999, 0.3356, 0.5997], ["Si", 0.167, 0.6674, 0.5568], ["Si", 0.3337, 1.0, 0.5569], ["Si", 0.1667, 0.1656, 0.5561], ["Si", 0.3348, 0.5009, 0.5563], ["Si", 0.4997, 0.8329, 0.5575], ["Si", 0.5007, 0.3337, 0.5571], ["Si", 0.6665, 0.666, 0.5578], ["Si", 0.8321, 0.9993, 0.5574], ["Si", 0.6661, 0.1662, 0.5572], ["Si", 0.8327, 0.4999, 0.5575], ["Si", 0.9996, 0.8331, 0.5573], ["Si", 0.999, 0.3337, 0.5563], ["C", 0.1667, 0.5, 0.543], ["C", 0.3333, 0.8333, 0.543], ["C", 0.1667, 1.0, 0.543], ["C", 0.3333, 0.3333, 0.543], ["C", 0.5, 0.6667, 0.543], ["C", 0.5, 0.1667, 0.543], ["C", 0.6667, 0.5, 0.543], ["C", 0.8333, 0.8333, 0.543], ["C", 0.6667, 1.0, 0.543], ["C", 0.8333, 0.3333, 0.543], ["C", 0.0, 0.6667, 0.543], ["C", 0.0, 0.1667, 0.543], ["Si", 0.1667, 0.5, 0.5006], ["Si", 0.3333, 0.8333, 0.5006], ["Si", 0.1667, 1.0, 0.5006], ["Si", 0.3333, 0.3333, 0.5006], ["Si", 0.5, 0.6667, 0.5006], ["Si", 0.5, 0.1667, 0.5006], ["Si", 0.6667, 0.5, 0.5006], ["Si", 0.8333, 0.8333, 0.5006], ["Si", 0.6667, 1.0, 0.5006], ["Si", 0.8333, 0.3333, 0.5006], ["Si", 0.0, 0.6667, 0.5006], ["Si", 0.0, 0.1667, 0.5006], ["C", 0.1667, 0.6667, 0.4865], ["C", 0.3333, 0.0, 0.4865], ["C", 0.1667, 0.1667, 0.4865], ["C", 0.3333, 0.5, 0.4865], ["C", 0.5, 0.8333, 0.4865], ["C", 0.5, 0.3333, 0.4865], ["C", 0.6667, 0.6667, 0.4865], ["C", 0.8333, 0.0, 0.4865], ["C", 0.6667, 0.1667, 0.4865], ["C", 0.8333, 0.5, 0.4865], ["C", 0.0, 0.8333, 0.4865], ["C", 0.0, 0.3333, 0.4865], ["Si", 0.1667, 0.6667, 0.4442], ["Si", 0.3333, 0.0, 0.4442], ["Si", 0.1667, 0.1667, 0.4442], ["Si", 0.3333, 0.5, 0.4442], ["Si", 0.5, 0.8333, 0.4442], ["Si", 0.5, 0.3333, 0.4442], ["Si", 0.6667, 0.6667, 0.4442], ["Si", 0.8333, 0.0, 0.4442], ["Si", 0.6667, 0.1667, 0.4442], ["Si", 0.8333, 0.5, 0.4442], ["Si", 0.0, 0.8333, 0.4442], ["Si", 0.0, 0.3333, 0.4442], ["C", 1.0, 0.5, 0.4303], ["C", 0.1667, 0.8333, 0.4303], ["C", 0.0, 0.0, 0.4303], ["C", 0.1667, 0.3333, 0.4303], ["C", 0.3333, 0.6667, 0.4303], ["C", 0.3333, 0.1667, 0.4303], ["C", 0.5, 0.5, 0.4303], ["C", 0.6667, 0.8333, 0.4303], ["C", 0.5, 1.0, 0.4303], ["C", 0.6667, 0.3333, 0.4303], ["C", 0.8333, 0.6667, 0.4303], ["C", 0.8333, 0.1667, 0.4303], ["Si", 1.0, 0.5, 0.3879], ["Si", 0.1667, 0.8333, 0.3879], ["Si", 0.0, 0.0, 0.3879], ["Si", 0.1667, 0.3333, 0.3879], ["Si", 0.3333, 0.6667, 0.3879], ["Si", 0.3333, 0.1667, 0.3879], ["Si", 0.5, 0.5, 0.3879], ["Si", 0.6667, 0.8333, 0.3879], ["Si", 0.5, 1.0, 0.3879], ["Si", 0.6667, 0.3333, 0.3879], ["Si", 0.8333, 0.6667, 0.3879], ["Si", 0.8333, 0.1667, 0.3879], ["C", 0.1667, 0.6667, 0.3738], ["C", 0.3333, 0.0, 0.3738], ["C", 0.1667, 0.1667, 0.3738], ["C", 0.3333, 0.5, 0.3738], ["C", 0.5, 0.8333, 0.3738], ["C", 0.5, 0.3333, 0.3738], ["C", 0.6667, 0.6667, 0.3738], ["C", 0.8333, 0.0, 0.3738], ["C", 0.6667, 0.1667, 0.3738], ["C", 0.8333, 0.5, 0.3738], ["C", 0.0, 0.8333, 0.3738], ["C", 0.0, 0.3333, 0.3738], ["H", 0.1667, 0.6667, 0.3498], ["H", 0.3333, 0.0, 0.3498], ["H", 0.1667, 0.1667, 0.3498], ["H", 0.3333, 0.5, 0.3498], ["H", 0.5, 0.8333, 0.3498], ["H", 0.5, 0.3333, 0.3498], ["H", 0.6667, 0.6667, 0.3498], ["H", 0.8333, 0.0, 0.3498], ["H", 0.6667, 0.1667, 0.3498], ["H", 0.8333, 0.5, 0.3498], ["H", 0.0, 0.8333, 0.3498], ["H", 0.0, 0.3333, 0.3498], ["Si", 0.0002, 0.5008, 0.999], ["Si", 0.165, 0.8368, 0.9986], ["Si", 0.0067, 0.0091, 1.0], ["Si", 0.1672, 0.3382, 0.0002], ["Si", 0.3359, 0.6707, 0.9998], ["Si", 0.334, 0.1712, 0.9989], ["Si", 0.5013, 0.5052, 0.9996], ["Si", 0.6675, 0.8372, 0.0], ["Si", 0.4976, 0.0029, 0.9993], ["Si", 0.6711, 0.3397, 0.9994], ["Si", 0.8364, 0.6749, 0.9995], ["Si", 0.8353, 0.1702, 0.0005], ["C", 0.1673, 0.6688, 0.0126], ["C", 0.3323, 0.0034, 0.0135], ["C", 0.1709, 0.1733, 0.0143], ["C", 0.3359, 0.5049, 0.0139], ["C", 0.5012, 0.8377, 0.0137], ["C", 0.5027, 0.3381, 0.0128], ["C", 0.6674, 0.6702, 0.0137], ["C", 0.8347, 0.003, 0.0135], ["C", 0.6667, 0.1699, 0.0132], ["C", 0.8361, 0.506, 0.0132], ["C", 0.0014, 0.8386, 0.0139], ["C", 0.0001, 0.3363, 0.0144], ["Si", 0.1666, 0.6668, 0.0557], ["Si", 0.3328, 0.0006, 0.0559], ["Si", 0.1676, 0.1676, 0.0563], ["Si", 0.3339, 0.5009, 0.0563], ["Si", 0.5001, 0.8341, 0.0562], ["Si", 0.5004, 0.3341, 0.0559], ["Si", 0.6667, 0.6671, 0.0563], ["Si", 0.8335, 0.0004, 0.0562], ["Si", 0.6665, 0.1672, 0.0561], ["Si", 0.8339, 0.5011, 0.056], ["Si", 0.0004, 0.8342, 0.0561], ["Si", 1.0, 0.3339, 0.0565], ["C", 0.1667, 0.5, 0.0703], ["C", 0.3333, 0.8333, 0.0703], ["C", 0.1667, 1.0, 0.0703], ["C", 0.3333, 0.3333, 0.0703], ["C", 0.5, 0.6667, 0.0703], ["C", 0.5, 0.1667, 0.0703], ["C", 0.6667, 0.5, 0.0703], ["C", 0.8333, 0.8333, 0.0703], ["C", 0.6667, 1.0, 0.0703], ["C", 0.8333, 0.3333, 0.0703], ["C", 0.0, 0.6667, 0.0703], ["C", 0.0, 0.1667, 0.0703], ["Si", 0.1667, 0.5, 0.1127], ["Si", 0.3333, 0.8333, 0.1127], ["Si", 0.1667, 1.0, 0.1127], ["Si", 0.3333, 0.3333, 0.1127], ["Si", 0.5, 0.6667, 0.1127], ["Si", 0.5, 0.1667, 0.1127], ["Si", 0.6667, 0.5, 0.1127], ["Si", 0.8333, 0.8333, 0.1127], ["Si", 0.6667, 1.0, 0.1127], ["Si", 0.8333, 0.3333, 0.1127], ["Si", 0.0, 0.6667, 0.1127], ["Si", 0.0, 0.1667, 0.1127], ["C", 0.1667, 0.6667, 0.1268], ["C", 0.3333, 0.0, 0.1268], ["C", 0.1667, 0.1667, 0.1268], ["C", 0.3333, 0.5, 0.1268], ["C", 0.5, 0.8333, 0.1268], ["C", 0.5, 0.3333, 0.1268], ["C", 0.6667, 0.6667, 0.1268], ["C", 0.8333, 0.0, 0.1268], ["C", 0.6667, 0.1667, 0.1268], ["C", 0.8333, 0.5, 0.1268], ["C", 0.0, 0.8333, 0.1268], ["C", 0.0, 0.3333, 0.1268], ["Si", 0.1667, 0.6667, 0.1691], ["Si", 0.3333, 0.0, 0.1691], ["Si", 0.1667, 0.1667, 0.1691], ["Si", 0.3333, 0.5, 0.1691], ["Si", 0.5, 0.8333, 0.1691], ["Si", 0.5, 0.3333, 0.1691], ["Si", 0.6667, 0.6667, 0.1691], ["Si", 0.8333, 0.0, 0.1691], ["Si", 0.6667, 0.1667, 0.1691], ["Si", 0.8333, 0.5, 0.1691], ["Si", 0.0, 0.8333, 0.1691], ["Si", 0.0, 0.3333, 0.1691], ["C", 1.0, 0.5, 0.183], ["C", 0.1667, 0.8333, 0.183], ["C", 0.0, 0.0, 0.183], ["C", 0.1667, 0.3333, 0.183], ["C", 0.3333, 0.6667, 0.183], ["C", 0.3333, 0.1667, 0.183], ["C", 0.5, 0.5, 0.183], ["C", 0.6667, 0.8333, 0.183], ["C", 0.5, 1.0, 0.183], ["C", 0.6667, 0.3333, 0.183], ["C", 0.8333, 0.6667, 0.183], ["C", 0.8333, 0.1667, 0.183], ["Si", 1.0, 0.5, 0.2254], ["Si", 0.1667, 0.8333, 0.2254], ["Si", 0.0, 0.0, 0.2254], ["Si", 0.1667, 0.3333, 0.2254], ["Si", 0.3333, 0.6667, 0.2254], ["Si", 0.3333, 0.1667, 0.2254], ["Si", 0.5, 0.5, 0.2254], ["Si", 0.6667, 0.8333, 0.2254], ["Si", 0.5, 1.0, 0.2254], ["Si", 0.6667, 0.3333, 0.2254], ["Si", 0.8333, 0.6667, 0.2254], ["Si", 0.8333, 0.1667, 0.2254], ["C", 0.1667, 0.6667, 0.2395], ["C", 0.3333, 0.0, 0.2395], ["C", 0.1667, 0.1667, 0.2395], ["C", 0.3333, 0.5, 0.2395], ["C", 0.5, 0.8333, 0.2395], ["C", 0.5, 0.3333, 0.2395], ["C", 0.6667, 0.6667, 0.2395], ["C", 0.8333, 0.0, 0.2395], ["C", 0.6667, 0.1667, 0.2395], ["C", 0.8333, 0.5, 0.2395], ["C", 0.0, 0.8333, 0.2395], ["C", 0.0, 0.3333, 0.2395], ["H", 0.1667, 0.6667, 0.2634], ["H", 0.3333, 0.0, 0.2634], ["H", 0.1667, 0.1667, 0.2634], ["H", 0.3333, 0.5, 0.2634], ["H", 0.5, 0.8333, 0.2634], ["H", 0.5, 0.3333, 0.2634], ["H", 0.6667, 0.6667, 0.2634], ["H", 0.8333, 0.0, 0.2634], ["H", 0.6667, 0.1667, 0.2634], ["H", 0.8333, 0.5, 0.2634], ["H", 0.0, 0.8333, 0.2634], ["H", 0.0, 0.3333, 0.2634], ["O", 0.6645, 0.8294, 0.9626], ["O", 0.3433, 0.5016, 0.8397], ["Tm", 0.8753, 0.2714, 0.8048], ["O", 0.6625, 0.919, 0.7191], ["O", 0.8967, 0.5004, 0.7335], ["O", 0.9879, 0.4818, 0.9621], ["Tm", 0.723, 0.1002, 0.7472], ["O", 0.6688, 0.6967, 0.9138], ["Tm", 0.8641, 0.8797, 0.9353], ["O", 0.8049, 0.0579, 0.7896], ["O", 0.4935, 0.3368, 0.8266], ["O", 0.2079, 0.2326, 0.8872], ["O", 0.0782, 0.4934, 0.7934], ["Tm", 0.8417, 0.4083, 0.6857], ["O", 0.6555, 0.5842, 0.8567], ["O", 0.8589, 0.7972, 0.7104], ["O", 0.31, 0.6368, 0.6506], ["O", 0.4161, 0.0129, 0.9], ["O", 0.6923, 0.2669, 0.7789], ["O", 0.342, 0.1834, 0.9619], ["O", 0.3548, 0.6818, 0.9623], ["O", 0.4981, 0.6682, 0.7866], ["O", 0.681, 0.3475, 0.962], ["Tm", 0.288, 0.3167, 0.9323], ["Ta", 0.0135, 0.163, 0.8755], ["O", 0.8369, 0.185, 0.6499], ["O", 0.9488, 0.293, 0.7545], ["O", 0.6325, 0.1009, 0.8344], ["O", 0.0156, 0.0219, 0.9639], ["O", 0.3514, 0.0808, 0.7738], ["Tm", 0.3118, 0.8385, 0.9324], ["O", 0.3436, 0.1686, 0.6493], ["O", 0.9845, 0.6312, 0.8449], ["Tm", 0.7709, 0.8068, 0.8642], ["O", 0.7587, 0.814, 0.8167], ["O", 0.4854, 0.9999, 0.9627], ["O", 0.7109, 0.2071, 0.912], ["O", 0.0095, 0.0152, 0.6496], ["Ta", 0.1828, 0.6852, 0.6786], ["Tm", 0.3145, 0.4826, 0.6904], ["O", 0.844, 0.6764, 0.6508], ["O", 0.0137, 0.3048, 0.9088], ["O", 0.6687, 0.8334, 0.6513], ["Tm", 0.2696, 0.1942, 0.7502], ["Tm", 0.9599, 0.7427, 0.746], ["Tm", 0.9723, 0.9979, 0.8026], ["Tm", 0.2946, 0.4448, 0.7927], ["O", 0.869, 0.49, 0.9085], ["Tm", 0.6568, 0.4088, 0.7493], ["O", 0.1519, 0.9801, 0.7262], ["O", 0.1567, 0.7133, 0.7572], ["O", 0.976, 0.2603, 0.8461], ["Ta", 0.4741, 0.2741, 0.6823], ["O", 0.169, 0.3469, 0.9644], ["O", 0.8321, 0.6853, 0.9626], ["O", 0.3338, 0.7887, 0.8272], ["O", 0.1753, 0.8283, 0.6498], ["Tm", 0.5074, 0.1691, 0.8075], ["O", 0.4513, 0.1371, 0.7096], ["O", 0.2593, 0.508, 0.7453], ["O", 0.4826, 0.4829, 0.6522], ["O", 0.8404, 0.1793, 0.9635], ["O", 0.3744, 0.528, 0.9072], ["Tm", 0.482, 0.739, 0.7418], ["O", 0.9451, 0.7885, 0.8968], ["Tm", 0.6083, 0.0266, 0.8805], ["O", 0.507, 0.9355, 0.7658], ["O", 0.5821, 0.8324, 0.8575], ["Tm", 0.3567, 0.6767, 0.8645], ["Ta", 0.887, 0.322, 0.9337], ["O", 0.7677, 0.6006, 0.7719], ["Tm", 0.697, 0.5185, 0.9311], ["O", 0.5044, 0.6145, 0.7087], ["Ta", 0.9962, 0.6523, 0.8854], ["Tm", 0.6292, 0.5833, 0.8071], ["Tm", 0.5874, 0.8848, 0.8098], ["Tm", 0.6861, 0.6766, 0.6819], ["O", 0.6465, 0.4401, 0.7002], ["O", 0.5014, 0.5138, 0.9616], ["O", 0.7393, 0.2083, 0.706], ["Tm", 0.1338, 0.7238, 0.8063], ["O", 0.8427, 0.0106, 0.8966], ["O", 0.0105, 0.5212, 0.6498], ["O", 0.1465, 0.2129, 0.7853], ["O", 0.041, 0.8522, 0.7891], ["O", 0.4997, 0.9949, 0.6499], ["Ta", 0.4999, 0.6779, 0.9337], ["Tm", 0.5074, 0.1741, 0.933], ["O", 0.6491, 0.324, 0.651], ["O", 0.0557, 0.7169, 0.7002], ["Tm", 0.0448, 0.903, 0.6836], ["O", 0.1836, 0.6937, 0.894], ["O", 0.1618, 0.8341, 0.9624], ["Tm", 0.3238, 0.9341, 0.7396], ["O", 0.3264, 0.298, 0.7017], ["O", 0.5018, 0.3514, 0.9106], ["O", 0.4857, 0.8137, 0.91], ["Ta", 0.0678, 0.4907, 0.7484], ["O", 0.108, 0.4966, 0.7], ["Tm", 0.6694, 0.0186, 0.6774], ["O", 0.4572, 0.3925, 0.7675], ["O", 0.3409, 0.7802, 0.7051], ["O", 0.9938, 0.0111, 0.85], ["Tm", 0.4457, 0.4052, 0.8661]]}, "structure_after_r2scan": {"lattice_angstrom": [[9.228, 5.328, 0.0], [-9.228, 5.328, 0.0], [0.0, 0.0, 44.685]], "sites_fractional": [["Si", 0.0002, 0.5034, 0.6132], ["Si", 0.1677, 0.8324, 0.6131], ["Si", 0.9971, 0.9995, 0.6146], ["Si", 0.1649, 0.3306, 0.605], ["Si", 0.3294, 0.6612, 0.6138], ["Si", 0.3351, 0.1639, 0.613], ["Si", 0.4971, 0.4933, 0.615], ["Si", 0.6655, 0.83, 0.6149], ["Si", 0.4982, 0.9969, 0.6143], ["Si", 0.6623, 0.3278, 0.6141], ["Si", 0.8352, 0.6669, 0.6149], ["Si", 0.831, 0.1664, 0.6146], ["C", 0.167, 0.666, 0.5988], ["C", 0.3327, 0.998, 0.5992], ["C", 0.1666, 0.1643, 0.5994], ["C", 0.3337, 0.4977, 0.5993], ["C", 0.4975, 0.8283, 0.6003], ["C", 0.4988, 0.3313, 0.5993], ["C", 0.6645, 0.6625, 0.6008], ["C", 0.8312, 0.9992, 0.6001], ["C", 0.665, 0.1644, 0.5993], ["C", 0.8308, 0.4973, 0.6002], ["C", 0.0006, 0.8336, 0.5999], ["C", 0.9987, 0.3336, 0.5996], ["Si", 0.1669, 0.6673, 0.5569], ["Si", 0.3336, 0.9996, 0.5571], ["Si", 0.1666, 0.1655, 0.5562], ["Si", 0.3344, 0.5004, 0.5562], ["Si", 0.4995, 0.8327, 0.5577], ["Si", 0.5006, 0.3332, 0.5572], ["Si", 0.6664, 0.6656, 0.5579], ["Si", 0.832, 0.999, 0.5577], ["Si", 0.6659, 0.1658, 0.5574], ["Si", 0.8325, 0.4997, 0.5576], ["Si", 0.9996, 0.833, 0.5575], ["Si", 0.9988, 0.3332, 0.5563], ["C", 0.1667, 0.5, 0.543], ["C", 0.3333, 0.8333, 0.543], ["C", 0.1667, 1.0, 0.543], ["C", 0.3333, 0.3333, 0.543], ["C", 0.5, 0.6667, 0.543], ["C", 0.5, 0.1667, 0.543], ["C", 0.6667, 0.5, 0.543], ["C", 0.8333, 0.8333, 0.543], ["C", 0.6667, 1.0, 0.543], ["C", 0.8333, 0.3333, 0.543], ["C", 0.0, 0.6667, 0.543], ["C", 0.0, 0.1667, 0.543], ["Si", 0.1667, 0.5, 0.5006], ["Si", 0.3333, 0.8333, 0.5006], ["Si", 0.1667, 1.0, 0.5006], ["Si", 0.3333, 0.3333, 0.5006], ["Si", 0.5, 0.6667, 0.5006], ["Si", 0.5, 0.1667, 0.5006], ["Si", 0.6667, 0.5, 0.5006], ["Si", 0.8333, 0.8333, 0.5006], ["Si", 0.6667, 1.0, 0.5006], ["Si", 0.8333, 0.3333, 0.5006], ["Si", 0.0, 0.6667, 0.5006], ["Si", 0.0, 0.1667, 0.5006], ["C", 0.1667, 0.6667, 0.4865], ["C", 0.3333, 0.0, 0.4865], ["C", 0.1667, 0.1667, 0.4865], ["C", 0.3333, 0.5, 0.4865], ["C", 0.5, 0.8333, 0.4865], ["C", 0.5, 0.3333, 0.4865], ["C", 0.6667, 0.6667, 0.4865], ["C", 0.8333, 0.0, 0.4865], ["C", 0.6667, 0.1667, 0.4865], ["C", 0.8333, 0.5, 0.4865], ["C", 0.0, 0.8333, 0.4865], ["C", 0.0, 0.3333, 0.4865], ["Si", 0.1667, 0.6667, 0.4442], ["Si", 0.3333, 0.0, 0.4442], ["Si", 0.1667, 0.1667, 0.4442], ["Si", 0.3333, 0.5, 0.4442], ["Si", 0.5, 0.8333, 0.4442], ["Si", 0.5, 0.3333, 0.4442], ["Si", 0.6667, 0.6667, 0.4442], ["Si", 0.8333, 0.0, 0.4442], ["Si", 0.6667, 0.1667, 0.4442], ["Si", 0.8333, 0.5, 0.4442], ["Si", 0.0, 0.8333, 0.4442], ["Si", 0.0, 0.3333, 0.4442], ["C", 1.0, 0.5, 0.4303], ["C", 0.1667, 0.8333, 0.4303], ["C", 0.0, 0.0, 0.4303], ["C", 0.1667, 0.3333, 0.4303], ["C", 0.3333, 0.6667, 0.4303], ["C", 0.3333, 0.1667, 0.4303], ["C", 0.5, 0.5, 0.4303], ["C", 0.6667, 0.8333, 0.4303], ["C", 0.5, 1.0, 0.4303], ["C", 0.6667, 0.3333, 0.4303], ["C", 0.8333, 0.6667, 0.4303], ["C", 0.8333, 0.1667, 0.4303], ["Si", 1.0, 0.5, 0.3879], ["Si", 0.1667, 0.8333, 0.3879], ["Si", 0.0, 0.0, 0.3879], ["Si", 0.1667, 0.3333, 0.3879], ["Si", 0.3333, 0.6667, 0.3879], ["Si", 0.3333, 0.1667, 0.3879], ["Si", 0.5, 0.5, 0.3879], ["Si", 0.6667, 0.8333, 0.3879], ["Si", 0.5, 1.0, 0.3879], ["Si", 0.6667, 0.3333, 0.3879], ["Si", 0.8333, 0.6667, 0.3879], ["Si", 0.8333, 0.1667, 0.3879], ["C", 0.1667, 0.6667, 0.3738], ["C", 0.3333, 0.0, 0.3738], ["C", 0.1667, 0.1667, 0.3738], ["C", 0.3333, 0.5, 0.3738], ["C", 0.5, 0.8333, 0.3738], ["C", 0.5, 0.3333, 0.3738], ["C", 0.6667, 0.6667, 0.3738], ["C", 0.8333, 0.0, 0.3738], ["C", 0.6667, 0.1667, 0.3738], ["C", 0.8333, 0.5, 0.3738], ["C", 0.0, 0.8333, 0.3738], ["C", 0.0, 0.3333, 0.3738], ["H", 0.1667, 0.6667, 0.3498], ["H", 0.3333, 0.0, 0.3498], ["H", 0.1667, 0.1667, 0.3498], ["H", 0.3333, 0.5, 0.3498], ["H", 0.5, 0.8333, 0.3498], ["H", 0.5, 0.3333, 0.3498], ["H", 0.6667, 0.6667, 0.3498], ["H", 0.8333, 0.0, 0.3498], ["H", 0.6667, 0.1667, 0.3498], ["H", 0.8333, 0.5, 0.3498], ["H", 0.0, 0.8333, 0.3498], ["H", 0.0, 0.3333, 0.3498], ["Si", 0.999, 0.4971, 0.999], ["Si", 0.1644, 0.8339, 0.9987], ["Si", 0.0057, 0.0064, 1.0], ["Si", 0.1666, 0.3356, 0.0005], ["Si", 0.3351, 0.6677, 0.0001], ["Si", 0.3333, 0.168, 0.9992], ["Si", 0.5002, 0.5017, 1.0], ["Si", 0.6668, 0.8341, 0.0001], ["Si", 0.4967, 0.9993, 0.9997], ["Si", 0.67, 0.3372, 0.9997], ["Si", 0.8353, 0.6712, 0.9996], ["Si", 0.8344, 0.1672, 0.001], ["C", 0.1663, 0.6659, 0.0126], ["C", 0.3316, 0.0007, 0.0137], ["C", 0.17, 0.1705, 0.0144], ["C", 0.335, 0.5023, 0.0141], ["C", 0.5008, 0.835, 0.0138], ["C", 0.5017, 0.3354, 0.0132], ["C", 0.6668, 0.6675, 0.0139], ["C", 0.8339, 0.0003, 0.0137], ["C", 0.666, 0.1675, 0.0133], ["C", 0.8356, 0.5034, 0.0133], ["C", 0.0006, 0.836, 0.0138], ["C", 0.9995, 0.3337, 0.0147], ["Si", 0.1663, 0.6661, 0.0557], ["Si", 0.3325, 0.0, 0.0559], ["Si", 0.1674, 0.167, 0.0563], ["Si", 0.3338, 0.5004, 0.0563], ["Si", 0.5001, 0.8336, 0.0562], ["Si", 0.5001, 0.3336, 0.0559], ["Si", 0.6665, 0.6666, 0.0562], ["Si", 0.8333, 0.9997, 0.0562], ["Si", 0.6662, 0.1667, 0.056], ["Si", 0.8339, 0.5007, 0.0559], ["Si", 0.0003, 0.8338, 0.056], ["Si", 0.9999, 0.3335, 0.0565], ["C", 0.1667, 0.5, 0.0703], ["C", 0.3333, 0.8333, 0.0703], ["C", 0.1667, 1.0, 0.0703], ["C", 0.3333, 0.3333, 0.0703], ["C", 0.5, 0.6667, 0.0703], ["C", 0.5, 0.1667, 0.0703], ["C", 0.6667, 0.5, 0.0703], ["C", 0.8333, 0.8333, 0.0703], ["C", 0.6667, 1.0, 0.0703], ["C", 0.8333, 0.3333, 0.0703], ["C", 0.0, 0.6667, 0.0703], ["C", 0.0, 0.1667, 0.0703], ["Si", 0.1667, 0.5, 0.1127], ["Si", 0.3333, 0.8333, 0.1127], ["Si", 0.1667, 1.0, 0.1127], ["Si", 0.3333, 0.3333, 0.1127], ["Si", 0.5, 0.6667, 0.1127], ["Si", 0.5, 0.1667, 0.1127], ["Si", 0.6667, 0.5, 0.1127], ["Si", 0.8333, 0.8333, 0.1127], ["Si", 0.6667, 1.0, 0.1127], ["Si", 0.8333, 0.3333, 0.1127], ["Si", 0.0, 0.6667, 0.1127], ["Si", 0.0, 0.1667, 0.1127], ["C", 0.1667, 0.6667, 0.1268], ["C", 0.3333, 0.0, 0.1268], ["C", 0.1667, 0.1667, 0.1268], ["C", 0.3333, 0.5, 0.1268], ["C", 0.5, 0.8333, 0.1268], ["C", 0.5, 0.3333, 0.1268], ["C", 0.6667, 0.6667, 0.1268], ["C", 0.8333, 0.0, 0.1268], ["C", 0.6667, 0.1667, 0.1268], ["C", 0.8333, 0.5, 0.1268], ["C", 0.0, 0.8333, 0.1268], ["C", 0.0, 0.3333, 0.1268], ["Si", 0.1667, 0.6667, 0.1691], ["Si", 0.3333, 0.0, 0.1691], ["Si", 0.1667, 0.1667, 0.1691], ["Si", 0.3333, 0.5, 0.1691], ["Si", 0.5, 0.8333, 0.1691], ["Si", 0.5, 0.3333, 0.1691], ["Si", 0.6667, 0.6667, 0.1691], ["Si", 0.8333, 0.0, 0.1691], ["Si", 0.6667, 0.1667, 0.1691], ["Si", 0.8333, 0.5, 0.1691], ["Si", 0.0, 0.8333, 0.1691], ["Si", 0.0, 0.3333, 0.1691], ["C", 1.0, 0.5, 0.183], ["C", 0.1667, 0.8333, 0.183], ["C", 0.0, 0.0, 0.183], ["C", 0.1667, 0.3333, 0.183], ["C", 0.3333, 0.6667, 0.183], ["C", 0.3333, 0.1667, 0.183], ["C", 0.5, 0.5, 0.183], ["C", 0.6667, 0.8333, 0.183], ["C", 0.5, 1.0, 0.183], ["C", 0.6667, 0.3333, 0.183], ["C", 0.8333, 0.6667, 0.183], ["C", 0.8333, 0.1667, 0.183], ["Si", 1.0, 0.5, 0.2254], ["Si", 0.1667, 0.8333, 0.2254], ["Si", 0.0, 0.0, 0.2254], ["Si", 0.1667, 0.3333, 0.2254], ["Si", 0.3333, 0.6667, 0.2254], ["Si", 0.3333, 0.1667, 0.2254], ["Si", 0.5, 0.5, 0.2254], ["Si", 0.6667, 0.8333, 0.2254], ["Si", 0.5, 1.0, 0.2254], ["Si", 0.6667, 0.3333, 0.2254], ["Si", 0.8333, 0.6667, 0.2254], ["Si", 0.8333, 0.1667, 0.2254], ["C", 0.1667, 0.6667, 0.2395], ["C", 0.3333, 0.0, 0.2395], ["C", 0.1667, 0.1667, 0.2395], ["C", 0.3333, 0.5, 0.2395], ["C", 0.5, 0.8333, 0.2395], ["C", 0.5, 0.3333, 0.2395], ["C", 0.6667, 0.6667, 0.2395], ["C", 0.8333, 0.0, 0.2395], ["C", 0.6667, 0.1667, 0.2395], ["C", 0.8333, 0.5, 0.2395], ["C", 0.0, 0.8333, 0.2395], ["C", 0.0, 0.3333, 0.2395], ["H", 0.1667, 0.6667, 0.2634], ["H", 0.3333, 0.0, 0.2634], ["H", 0.1667, 0.1667, 0.2634], ["H", 0.3333, 0.5, 0.2634], ["H", 0.5, 0.8333, 0.2634], ["H", 0.5, 0.3333, 0.2634], ["H", 0.6667, 0.6667, 0.2634], ["H", 0.8333, 0.0, 0.2634], ["H", 0.6667, 0.1667, 0.2634], ["H", 0.8333, 0.5, 0.2634], ["H", 0.0, 0.8333, 0.2634], ["H", 0.0, 0.3333, 0.2634], ["O", 0.6642, 0.8237, 0.9627], ["O", 0.346, 0.4853, 0.84], ["Tm", 0.8709, 0.2518, 0.8053], ["O", 0.6524, 0.9036, 0.7191], ["O", 0.8908, 0.4833, 0.7332], ["O", 0.9857, 0.474, 0.9621], ["Tm", 0.7171, 0.0838, 0.7478], ["O", 0.6662, 0.6872, 0.914], ["Tm", 0.8624, 0.8704, 0.9355], ["O", 0.8006, 0.0386, 0.7898], ["O", 0.4949, 0.3102, 0.8278], ["O", 0.2052, 0.2123, 0.8873], ["O", 0.081, 0.4755, 0.7933], ["Tm", 0.838, 0.3939, 0.685], ["O", 0.6521, 0.563, 0.8571], ["O", 0.8497, 0.7812, 0.7109], ["O", 0.3056, 0.6298, 0.6503], ["O", 0.4199, 0.0052, 0.9007], ["O", 0.6853, 0.2439, 0.7795], ["O", 0.3415, 0.1781, 0.9623], ["O", 0.353, 0.6763, 0.9626], ["O", 0.4866, 0.6491, 0.7867], ["O", 0.6778, 0.3445, 0.9623], ["Tm", 0.2824, 0.306, 0.9325], ["Ta", 0.012, 0.1461, 0.8753], ["O", 0.8344, 0.1838, 0.6506], ["O", 0.9434, 0.277, 0.755], ["O", 0.6373, 0.0835, 0.835], ["O", 0.013, 0.0174, 0.9638], ["O", 0.3423, 0.0652, 0.7738], ["Tm", 0.3104, 0.8287, 0.9328], ["O", 0.3411, 0.1631, 0.6494], ["O", 0.9818, 0.6077, 0.8443], ["Tm", 0.766, 0.7858, 0.8644], ["O", 0.7512, 0.7921, 0.8164], ["O", 0.4832, 0.9932, 0.9631], ["O", 0.7134, 0.1951, 0.9132], ["O", 0.0092, 0.0145, 0.6502], ["Ta", 0.1758, 0.6745, 0.6782], ["Tm", 0.3067, 0.4672, 0.6887], ["O", 0.8447, 0.6771, 0.6512], ["O", 0.0162, 0.2863, 0.9096], ["O", 0.6673, 0.8286, 0.6515], ["Tm", 0.2655, 0.1846, 0.7508], ["Tm", 0.9497, 0.72, 0.7458], ["Tm", 0.9667, 0.9763, 0.8028], ["Tm", 0.2777, 0.4322, 0.7938], ["O", 0.8703, 0.474, 0.9081], ["Tm", 0.6503, 0.3847, 0.7491], ["O", 0.1453, 0.9666, 0.7262], ["O", 0.1498, 0.6915, 0.7569], ["O", 0.9789, 0.248, 0.8462], ["Ta", 0.4712, 0.2616, 0.6826], ["O", 0.1685, 0.3434, 0.9647], ["O", 0.8302, 0.6783, 0.9627], ["O", 0.3306, 0.773, 0.8281], ["O", 0.1728, 0.8228, 0.6502], ["Tm", 0.4993, 0.1387, 0.808], ["O", 0.4498, 0.1276, 0.7108], ["O", 0.2525, 0.4865, 0.7443], ["O", 0.4783, 0.4794, 0.6519], ["O", 0.8395, 0.1726, 0.964], ["O", 0.3698, 0.5173, 0.9078], ["Tm", 0.4698, 0.7216, 0.7417], ["O", 0.9373, 0.7662, 0.8972], ["Tm", 0.6105, 0.012, 0.8818], ["O", 0.4994, 0.9198, 0.7669], ["O", 0.5792, 0.8141, 0.8581], ["Tm", 0.3559, 0.6603, 0.8657], ["Ta", 0.8915, 0.3125, 0.9338], ["O", 0.761, 0.5767, 0.7723], ["Tm", 0.7023, 0.5129, 0.9301], ["O", 0.4933, 0.6012, 0.7078], ["Ta", 0.9947, 0.6356, 0.8847], ["Tm", 0.6167, 0.5568, 0.8066], ["Tm", 0.5853, 0.865, 0.8102], ["Tm", 0.6772, 0.6632, 0.6818], ["O", 0.6412, 0.4295, 0.7003], ["O", 0.4989, 0.508, 0.962], ["O", 0.7337, 0.1968, 0.7068], ["Tm", 0.1306, 0.7035, 0.8063], ["O", 0.8388, 0.9964, 0.8962], ["O", 0.0074, 0.5154, 0.6496], ["O", 0.1401, 0.1975, 0.7864], ["O", 0.0358, 0.8304, 0.7891], ["O", 0.4983, 0.9938, 0.6502], ["Ta", 0.4977, 0.6666, 0.9344], ["Tm", 0.5093, 0.1676, 0.9337], ["O", 0.6483, 0.3204, 0.651], ["O", 0.0456, 0.7014, 0.6999], ["Tm", 0.0345, 0.8884, 0.6833], ["O", 0.1823, 0.6829, 0.8946], ["O", 0.1617, 0.8295, 0.9626], ["Tm", 0.3148, 0.9202, 0.7395], ["O", 0.3255, 0.287, 0.7019], ["O", 0.5015, 0.344, 0.9116], ["O", 0.4833, 0.8026, 0.9103], ["Ta", 0.0633, 0.4733, 0.7471], ["O", 0.1005, 0.4821, 0.6995], ["Tm", 0.6654, 0.0096, 0.6775], ["O", 0.4562, 0.3763, 0.7687], ["O", 0.332, 0.7664, 0.7053], ["O", 0.9894, 0.991, 0.8502], ["Tm", 0.4431, 0.3823, 0.8662]]}, "definitions": "The barrier for holes is the channel's valence edge less the insulator's, and that for electrons is the insulator's conduction edge less the channel's. By our own rule, the glass's valence edge passes over one filled level for every 20 anions, which in oxides usually puts it 0.2 to 0.7 eV under the highest, and with nitrogen can put it further. Its conduction edge passes over up to as many empty levels that are spread over fewer than ten atoms.", "run_times": ["r²SCAN and HSE06 on the channel's crystal in our DFT code (8 atoms): 8 s on 16 vCPUs (Intel Xeon).", "melt, quench and vibrations of the glass with PET-MAD, 6 runs (97 atoms): 732 to 1,465 s each on 4 vCPUs (AMD EPYC, Intel Xeon).", "r²SCAN relaxation of the glass in our DFT code, 6 runs (97 atoms): 130 to 481 s each on 16 vCPUs (AMD EPYC, Intel Xeon).", "levels of the glass in our DFT code, once with HSE06 and twice with dielectric-dependent PBE0, 6 runs (97 atoms): 181 to 296 s each on 16 vCPUs (AMD EPYC).", "melt and quench of the insulator on the channel with PET-MAD, 10 runs (272 atoms): 606 to 1,728 s each on 16 vCPUs (AMD EPYC, Intel Xeon).", "r²SCAN relaxation of the stack in our DFT code, 10 runs (368 atoms): 291 to 757 s each on 16 vCPUs (Intel Xeon)."]}